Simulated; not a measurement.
{"formula": "TmRh3B", "space_group": "Pm-3m", "property": "surface energy and work function", "of": {"face": "(1 0 0)", "terminations": ["TmRh, with Rh2B at 2.07 Å beneath it as cut", "Rh2B, with TmRh at 2.07 Å beneath it as cut"]}, "method": {"name": "r²SCAN on a slab", "program": "our DFT code", "known_error": "In our r²SCAN tests on four faces of Fe and Ni, work functions were 0.25 to 1.0 eV too low, and Fe's mean surface energy matched measurement; other magnets' are untested."}, "notes": ["The slab was started in the crystal's magnetic order, and no other was tried at the face.", "The surface stress is rough: in our test on one face of a metal, it went from 0.8 to 1.9 N/m with the mesh and the thickness.", "The cut breaks 23.3 Rh–Rh (2.93 Å), 23.3 Tm–Rh (2.93 Å) and 5.8 Rh–B (2.07 Å) bonds per nm², for the two new faces together.", "The slab's two sides differ, so its energy and stress are their means, and any pair of numbers is in the order of the terminations.", "The slab is bare and stoichiometric. A learned potential (PET-OMat) chose its cut and starting positions, from which r²SCAN relaxed it, with its middle held. A reconstruction may have been missed, and no other thickness was tried.", "The remaining notes are on the crystal's structure and ground state.", "Tm is calculated as trivalent, with its 4f electrons held in the core, so their moment and levels are left out. Its PAW file is pslibrary's, regenerated with an added f projector that was set by agreement with VASP."], "caution": "The crystal's structure or ground state is in some doubt; see the notes after the results.", "values": {"mean_surface_energy_J_per_m2": 2.25, "work_function_eV": [3.99, 5.32], "mean_tensile_surface_stress_averaged_over_directions_N_per_m": 1.6, "outer_atoms_move_out_from_slab_middle_A": [{"Tm": -0.14, "Rh": -0.05}, {"Rh": -0.13, "B": 0.09}]}, "structure": {"cell": {"a": 4.145}, "sites": [["Tm", "1a", 0, 0, 0], ["Rh", "3c", 0, 0.5, 0.5], ["B", "1b", 0.5, 0.5, 0.5]], "relaxed_in": "r²SCAN", "starting_structure": "a measured one from the Crystallography Open Database", "slab": {"atoms": 15, "thickness_A": 12.4, "surface_cell": {"a": 4.14, "b": 4.14, "gamma": 90.0}}}, "ground_state": {"method": "r²SCAN", "program": "our DFT code", "energy_above_hull_meV_per_atom": 0, "magnetic_order_without_4f_moments": "ferromagnetic", "kind_of_order_is_decided_in_this_method": false}, "notes_on_the_results": {"notes": ["The remaining notes are on the crystal's structure and ground state.", "The magnetic order is undecided, since the lowest states are too close to rank with confidence. DFT often gives a metal weak moments, outside its 4f shells, that the real one lacks, so this one's may not be real. In the real crystal, ordered 4f spins can induce such weak moments, and set their order."]}, "run_times": {"this_property": ["The learned potential PET-OMat, first guess at the structure, which DFT may not use (5 atoms): 9 s on 4 vCPUs (AMD EPYC).", "The learned potential PET-OMat, screening and relaxations of candidate slabs, 3 runs (at most 96 atoms): from 24 s (1 face) to 1.9 min (7 faces) on 16 vCPUs (AMD EPYC), summing to 2.8 min.", "Our DFT code, r²SCAN relaxation in a fixed cell, 6 runs (spin-polarised, cell with vacuum, 5 steps): from 27 s (15 atoms, 81 k-points) to 2.6 min (50 atoms, 28 k-points) on 16 vCPUs, summing to 7.8 min.", "Our DFT code, r²SCAN single point, 10 runs: from 14 s (10 atoms, 1,610 k-points) to 6.0 min (50 atoms, 60 k-points, spin-polarised, cell with vacuum) on 16 vCPUs, summing to 22 min.", "Our DFT code, r²SCAN single point, 6 runs (5 atoms, spin-polarised): from 73 s (3,136 k-points) to 5.8 min (3,220 k-points) on 4 vCPUs (Intel Xeon), summing to 22 min.", "Together these used 10 vCPU-hours.", "These runs were for 5 cuts of its faces together."]}}